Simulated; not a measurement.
{"formula": "ZrS2", "space_group": "Fd-3m", "property": "spin–orbit splittings at the band edges", "method": {"name": "r²SCAN with spin–orbit coupling", "program": "dft", "known_error": "In our tests on 11 semiconductors with no atom heavier than tellurium, r²SCAN's split-off energies were typically 5% under the measured ones (in Carrier and Wei, arXiv:cond-mat/0403409), while its gaps are usually too narrow, and its spin splittings have had only one test against measurement (Sakano et al., arXiv:1205.3005)."}, "notes": ["The bands, and so the gap, were made self-consistent with spin–orbit coupling, with no atom moved.", "The crystal has an inversion, which with time reversal keeps every level twofold, so no band's spins are split."], "structure": {"origin_choice": 2, "cell": {"a": 10.471}, "sites": [["Zr", "16c", 0, 0, 0], ["S", "32e", 0.2455, 0.2455, 0.2455]], "relaxed_in": "r²SCAN", "starting_structure": "a calculated one from the Alexandria database"}, "values": {"r²SCAN_gap_without_the_coupling_eV": 0.79, "r²SCAN_gap_with_the_coupling_eV": 0.76, "valence_top_at": "Γ", "conduction_bottom_at": "Γ", "valence_split_off_energy_eV": 0.11, "valence_spin_splitting_meV": 0, "valence_spin_splitting_coefficient_α_eV_Å": 0, "conduction_spin_splitting_meV": 0, "conduction_spin_splitting_coefficient_α_eV_Å": 0}, "measured": ["Measured on ZrS2 (P-3m1): band gap 1.7 eV.", "Measured on ZrS2 (P-3m1): band gap 1.82 eV.", "Measured on ZrS2 (1T, P-3m1): band gap 1.68 eV."], "ground_state": {"method": "r²SCAN", "program": "dft", "energy_above_hull_meV_per_atom": 8, "magnetic_order": "none"}, "notes_on_the_results": {"notes": ["Without the coupling, the valence edge at Γ is a threefold level. With it, the edge there is fourfold, counting spins, and a twofold level lies 112 meV lower, which is the split-off energy.", "Without the coupling, the conduction edge isn't a threefold level that lies clear of the other bands, so it gets no split-off energy.", "The remaining notes are on the crystal's structure and ground state.", "The crystal lies 8 meV per atom above another structure of this formula, one from the Materials Project in space group P-3m1.", "At its size, the gap in r²SCAN is typically 20 to 40% too narrow, by our tests, and can be under half the real one."]}, "run_times": {"this_property": ["r²SCAN+SOC single point with band energies (12 atoms, 4×4×4 k-mesh, with a search for the band edges over many further k-points): 7 s on 16 vCPUs (AMD EPYC)."]}}